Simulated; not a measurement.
{"formula": "Zn2Cr3O8", "space_group": "P6_3mc", "property": "magnetocrystalline anisotropy and orbital moments", "method": {"name": "r²SCAN with spin–orbit coupling, in the projected form, by second variation, without the spins' canting", "program": "dft", "known_error": "Our tests hardly cover such a crystal, and so don't give its error. r²SCAN has no unique form for spins that can tilt. On 60 random magnets with small cells, in the DFT code but with older PAW data and coarser k-meshes, the spin–orbit part in its multicollinear form, which we trust less, differed from the projected form's by a median of 21%, and had the other sign for 6."}, "notes": ["The anisotropy is for 0 K, and includes the dipolar energy. We haven't tested the orbital moments against measurements.", "An element's sites are numbered as they come in the structure.", "The remaining notes are on the crystal's structure and ground state.", "r²SCAN+U can choose the wrong magnetic order, or give one to a crystal that really has none."], "caution": "Some of these results are doubtful; see the notes after them.", "structure": {"cell": {"a": 5.782, "c": 9.327}, "sites": [["Zn", "2b", "1/3", "2/3", 0], ["Zn", "2b", "1/3", "2/3", 0.3973], ["Cr", "6c", 0.1626, 0.8374, 0.6811], ["O", "2a", 0, 0, 0.0719], ["O", "2b", "1/3", "2/3", 0.7913], ["O", "6c", 0.1623, 0.8377, 0.2759], ["O", "6c", 0.4813, 0.5187, 0.5617]], "relaxed_in": "r²SCAN+U (U = 1 eV on Cr)", "starting_structure": "a calculated one from the Materials Project"}, "values": {"anisotropy_constant_MJ_per_m3": -0.031, "anisotropy_energy_meV_per_magnetic_atom": -0.0087, "easy_plane_at_right_angles_to": "c", "direction_is_clear_of_the_known_error": false, "spin_magnetisation_T": 0.52, "orbital_moments_μB": {"spins along c": {"Cr": -0.022, "O1": 0.001, "O3": 0.001}, "spins along a": {"Cr": -0.026, "O1": 0.003, "O3": 0.002}}}, "ground_state": {"method": "r²SCAN+U", "program": "dft", "energy_above_hull_meV_per_atom": 71, "magnetic_order": "ferromagnetic"}, "notes_on_the_results": {"notes": ["These values may be far off, even in sign, since it is an insulator whose Cr has 2 of one spin's d orbitals, and none of the other's, over 80% full.", "Spin–orbit coupling is added to the collinear state by second variation. In r²SCAN the spin moments within atomic spheres are Cr 1.76, O1 0.08, O2 0.05, O3 −0.14, O4 −0.05 μB. This calculation leaves out the U, so its moments and gap differ from the ground state's. Without spin–orbit coupling, and on a rough k-mesh, the gap is about 0.3 eV.", "The spins come out lying in the plane at right angles to c. Along c they cost 0.0087 meV per magnetic atom more, so K = −0.0311 MJ/m³, to within about 0.0013 from the k-points and their smearing. K is less than semilocal functionals usually miss by in an insulator, so which direction is easier isn't settled.", "In meV per magnetic atom, the energy along a less that along c is made of +0.0148 from spin–orbit coupling in second variation and −0.0235 from the dipolar fields between the atoms (without a sample's shape). Half the change in each element's spin–orbit energy is Zn +0.0067, Cr +0.0086, O −0.0005. That splits what two elements cause together equally between them, and would add up to the first part if second order were exact.", "Orbital moments are means over a site's atoms, projected on orthogonalised (Löwdin) atomic orbitals, in second variation, and positive where parallel to the atom's spin.", "The anisotropy field 2|K|/M would be 0.151 T, but no field, magnetic hardness or energy product is given as a value, since K's sign isn't settled.", "The dipolar part is summed over the spin density of the run without spin–orbit coupling. It leaves out each atom's field on itself, taking an atom to be all the points that lie nearest to it. With touching spheres as the atoms, it would be −0.0187 meV per magnetic atom, in place of −0.0235.", "In its projected form, r²SCAN sees the spin density only along the direction that is being tested, so a tilt of the spins away from that direction has no exchange field. Symmetry lets the spins cant when they lie along some of these directions. The projected form leaves out the energy of that canting, which can exceed the whole anisotropy, and reverse its sign. Second variation in the multicollinear form, which includes canting but can also give an ion a false anisotropy, above all one of spin ½, would make the whole energy along a less that along c +0.0114 meV per magnetic atom, in place of −0.0087, and c the easiest direction.", "The finest k-mesh has 600 points, with a smearing of 0.05 eV. The directions are compared by their free energies at that smearing. The PAW data and the cutoff, of 594 eV, are the defaults of the DFT code.", "The remaining notes are on the crystal's structure and ground state.", "In our tests on oxides of tetravalent or pentavalent Cr, so narrow a gap in r²SCAN with a U was typically a quarter of HSE06's. So it may be several times too narrow, though the only one that we could set against measurement was too wide."]}, "run_times": {"this_property": ["r²SCAN single point (26 atoms, 75 k-points, spin-polarised): 25 s on 4 vCPUs (Intel Xeon).", "NumPy and SciPy, dipolar sum over the spin density: 16 s on 4 vCPUs (Intel Xeon).", "r²SCAN single point with force-theorem magnetic anisotropy, continued from the converged state, 2 runs (26 atoms, 75 k-points, 600-point k-mesh for the non-self-consistent bands, spin-polarised): 3.1 to 4.3 min each on 4 vCPUs (Intel Xeon).", "Together these used 33 vCPU-minutes."]}}